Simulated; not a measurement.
{"formula": "Ba2B2O5", "space_group": "P2_1/c", "property": "effective masses", "method": {"name": "r²SCAN without spin–orbit coupling or phonons, as the bare bands' conductivity masses, averaged over each edge's carriers at 300 K", "program": "The DFT code and BoltzTraP2 26.3.1", "known_error": "We have no test on bands as narrow as its holes', whose masses depend strongly on the functional, and whose real carriers often hop as small polarons, while in our tests the electrons' masses of 12 semiconductors were 8% off HSE06's."}, "notes": ["A carrier's mass is the harmonic mean over directions.", "The distance to the next band is the least at one k-point, among the states within 0.1 eV of the edge.", "Coordinates of k are in the reciprocal axes of the conventional cell.", "The remaining notes are on the crystal's structure and ground state.", "The gap in r²SCAN is typically 20 to 30% too narrow, by our tests."], "values": {"electron_mass_mₑ": 0.56, "electron_masses_by_direction_mₑ": {"normal to the ab plane": 0.52, "along b": 0.56, "along a": 0.61}, "electron_density_of_states_mass_mₑ": 0.55, "effective_density_of_conduction_states_at_300_K_per_cm3": 1e+19, "conduction_bottom_at": "Γ", "distance_to_the_next_conduction_band_eV": 0.33, "hole_mass_mₑ": 5.5, "hole_masses_by_direction_mₑ": {"at 7° from [101]": 2.5, "at 5° from [10−1]": 9.3, "along b": 22}, "hole_density_of_states_mass_mₑ": 6.2, "effective_density_of_valence_states_at_300_K_per_cm3": 3.9e+20, "valence_top_at": "zone-boundary point k = (0.5, 0, 0)", "distance_to_the_next_valence_band_eV": 0.0}, "structure": {"cell": {"a": 10.316, "b": 4.36, "c": 12.827, "beta": 102.1}, "sites": [["Ba", "4e", 0.0733, 0.2242, 0.1583], ["Ba", "4e", 0.4108, 0.7047, 0.112], ["B", "4e", 0.2076, 0.1944, 0.4391], ["B", "4e", 0.3153, 0.6994, 0.8225], ["O", "4e", 0.0835, 0.2165, 0.3788], ["O", "4e", 0.2111, 0.7374, 0.2422], ["O", "4e", 0.2481, 0.1831, 0.0381], ["O", "4e", 0.3084, 0.0165, 0.4053], ["O", "4e", 0.4399, 0.6889, 0.3282]], "relaxed_in": "r²SCAN", "starting_structure": "a calculated one from the Materials Project"}, "ground_state": {"method": "r²SCAN", "program": "dft", "energy_above_hull_meV_per_atom": 11, "magnetic_order": "none"}, "notes_on_the_results": {"notes": ["The remaining notes are on the crystal's structure and ground state.", "Another structure of this formula, one from the Materials Project in space group P2_1/c too but with its atoms arranged differently, lies 6 meV per atom below the crystal."]}, "run_times": {"this_property": ["r²SCAN single point with band energies, 6 runs (36 atoms, 18 k-points): from 11 s (bands at 32 k-points) to 2.5 min (bands at 320 k-points) on 16 vCPUs, summing to 7.0 min.", "BoltzTraP2, band interpolation and Boltzmann transport (36 atoms, 10 bands, 518 irreducible k-points): 20 s on 4 vCPUs (AMD EPYC).", "Together these used 1.9 vCPU-hours."]}}